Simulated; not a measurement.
{"material": "amorphous Ge₁₇Si₁₄Sb₅Te₆₄", "family": "selector and phase-change alloys", "design": {"base": "Te", "second": "Sb", "second_percent": 5, "third": "Ge", "third_percent": 17, "fourth": "Si", "fourth_percent": 14}, "nominal_atomic_percent": {"Ge": 17.0, "Sb": 5.0, "Si": 14.0, "Te": 64.0}, "method": "One cell of this glass, which learned potentials quenched from the melt and DFT then relaxed. One cell's values scatter about the glass's. The melts were cooled under a load, which was chosen to bring six trial glasses near their measured densities. So fast a quench leaves more disorder than a real glass has, and the composition may really crystallise or unmix. VASP then calculated the cells in r²SCAN+rVV10 at one k-point, without spin. A cell counts as relaxed if no force is over 0.15 eV/Å. A learned potential proposes how the ions follow a strain or a field, and directions in which it slides are pinned. That can leave one cell's modulus a fifth too high. The moduli are Voigt's averages, an upper bound. Neighbours are counted within 0.4 Å of the sum of their covalent radii but not across four-membered rings, and their means are over the atoms. The mean bond length averages each kind of bond's median. The formation energy is from the elements' crystals and molecules, whose runs had their own cutoff and k-meshes, with no correction. The electrons' responses are plain r²SCAN's. The spectrum is of independent electrons on a finer mesh, with the empty bands raised by HSE06's shift. Tauc's line is fitted where α is 100,000 to 400,000 per cm. The index is at 1550 nm, from that spectrum alone. The index leaves out the defects' absorption, below the Tauc gap or under 0.25 eV in r²SCAN. A nearly gapless cell's index can be a fifth from the others'.", "check_against_measurements": {"summary": "Against measurements on chalcogenide films and glasses, this method's mean error, and its root-mean-square error in a change, were: density 3% low and 4% (32 cases, and 1 with no value); Young's modulus 14% low and 20% (32 cases); index 7% high and 11% (18 cases); dielectric constant κ 4% high and 24% (8 cases, and 2 with no value); Tauc gap 22% low and 29% (27 cases). Over amorphous materials of all sorts, they were 1% high and 2% for 50 bond lengths, and 1% high and 13% for 53 coordination numbers. Between like materials the Tauc gap did no better than predicting no change. There were too few cases to judge dielectric constant κ. No formation energy or thermal conductivity was compared.", "properties": {"density": {"bar": "met", "least_change_taken_as_resolved": "10%"}, "Young's modulus": {"bar": "missed, with an error in a change of 20%, against a bar of 13% and 44% for predicting no change", "least_change_taken_as_resolved": "22%"}, "refractive index": {"bar": "missed, with an error in a change of 11%, against a bar of 3.5% and 22% for predicting no change", "least_change_taken_as_resolved": "13%"}, "mean bond length": {"bar": "missed, with an error in a change of 2.7% among films, against a bar of 2% and 22% for predicting no change", "least_change_taken_as_resolved": "4%"}, "mean coordination number": {"bar": "missed, with an error in a change of 13% (15% among films), against a bar of 10% and 69% for predicting no change", "least_change_taken_as_resolved": "17%"}}, "failed": {"Tauc gap, between like materials": "an error in a change of 29%, against a bar of 9% and 24% for predicting no change"}}, "atoms_in_the_cell": {"Ge": 17, "Sb": 6, "Si": 14, "Te": 65}, "density_g_per_cm3": 5.008, "youngs_modulus_gpa": 17.602, "mean_coordination": 2.627, "mean_bond_length_angstrom": 2.651, "formation_energy_ev_per_atom": 0.03, "bulk_modulus_gpa": 13.853, "shear_modulus_gpa": 6.832, "failures": [], "structure_from_the_learned_potential": {"cubic_cell_side_angstrom": 15.1, "positions_angstrom": {"Ge": [[11.384, 3.285, 3.478], [2.057, 11.144, 5.148], [7.668, 15.091, 5.488], [6.023, 3.424, 10.921], [11.291, 8.026, 11.027], [10.937, 6.766, 3.905], [8.887, 5.693, 12.505], [13.68, 12.614, 6.388], [10.262, 13.765, 7.356], [1.791, 1.654, 12.835], [3.288, 8.469, 9.028], [2.443, 2.311, 10.223], [14.84, 8.313, 12.687], [1.281, 3.313, 1.581], [14.075, 0.19, 8.706], [14.81, 11.409, 0.782], [15.029, 8.488, 10.196]], "Sb": [[13.723, 0.274, 1.073], [3.824, 6.971, 11.175], [7.058, 4.894, 3.806], [7.704, 12.937, 2.001], [13.747, 3.898, 10.23], [14.46, 8.725, 3.758]], "Si": [[5.362, 14.975, 10.75], [7.2, 13.268, 13.203], [7.678, 11.187, 14.143], [13.461, 6.574, 7.661], [9.668, 4.77, 0.316], [2.253, 5.907, 14.57], [11.227, 0.061, 4.728], [8.144, 8.111, 5.304], [5.06, 9.628, 6.84], [3.231, 3.929, 2.943], [1.906, 11.616, 1.934], [13.399, 0.9, 12.34], [4.626, 0.974, 4.638], [7.57, 0.075, 9.969]], "Te": [[6.82, 10.271, 5.209], [5.33, 1.552, 12.587], [5.165, 12.731, 11.81], [2.766, 3.974, 5.428], [14.515, 2.861, 13.441], [12.001, 4.633, 8.109], [13.721, 6.342, 5.135], [2.256, 1.275, 5.577], [10.13, 3.546, 13.224], [9.718, 11.477, 0.44], [3.205, 3.588, 14.706], [10.417, 1.243, 6.826], [13.586, 10.802, 11.812], [12.79, 6.545, 12.474], [13.081, 12.82, 2.117], [3.414, 7.732, 6.512], [0.491, 2.593, 8.395], [7.24, 6.301, 6.69], [6.359, 5.261, 12.719], [2.818, 9.594, 3.175], [8.1, 2.527, 9.568], [7.67, 13.582, 7.939], [6.244, 2.2, 6.087], [9.796, 4.438, 5.203], [4.46, 6.113, 2.81], [13.52, 9.183, 0.469], [8.207, 7.366, 2.856], [7.74, 9.508, 12.344], [13.786, 2.948, 4.475], [13.746, 0.185, 4.854], [11.897, 9.466, 2.829], [11.885, 1.73, 10.517], [10.392, 12.796, 4.917], [9.219, 6.744, 10.162], [0.121, 14.723, 11.142], [1.416, 5.816, 12.167], [3.627, 0.221, 9.017], [12.155, 12.699, 8.73], [9.083, 14.094, 11.691], [7.01, 14.85, 0.071], [4.583, 1.859, 2.312], [0.632, 6.328, 8.71], [4.147, 4.223, 9.302], [0.73, 13.508, 7.641], [3.719, 11.756, 7.041], [1.522, 13.274, 3.798], [10.373, 1.023, 2.6], [12.695, 8.794, 8.809], [0.432, 5.871, 1.149], [5.741, 9.46, 9.243], [10.653, 10.292, 12.144], [7.752, 3.531, 1.293], [12.05, 14.722, 13.994], [5.49, 13.75, 4.362], [11.924, 4.846, 1.49], [5.936, 10.851, 0.964], [1.57, 10.399, 9.481], [10.5, 8.775, 5.843], [14.966, 10.057, 6.261], [9.19, 7.149, 14.621], [3.597, 12.502, 0.276], [0.156, 12.427, 13.543], [1.285, 14.725, 0.164], [3.214, 9.35, 12.685], [3.955, 7.783, 14.899]]}}, "structure_relaxed_by_dft": {"cubic_cell_side_angstrom": 15.229, "positions_angstrom": {"Ge": [[11.29, 3.375, 3.596], [2.01, 11.353, 5.196], [7.831, 0.093, 5.608], [6.104, 3.356, 10.953], [11.502, 8.077, 11.204], [10.891, 6.874, 4.047], [8.919, 5.824, 12.58], [13.757, 12.703, 6.426], [10.464, 13.836, 7.528], [1.835, 1.543, 13.025], [3.269, 8.615, 9.038], [2.522, 2.225, 10.395], [15.084, 8.521, 12.772], [1.271, 3.42, 1.52], [14.225, 0.222, 8.794], [14.671, 11.592, 1.067], [15.223, 8.582, 10.244]], "Sb": [[13.413, 0.442, 1.125], [4.176, 6.896, 10.958], [7.141, 4.921, 3.878], [7.727, 12.724, 1.927], [13.901, 3.896, 10.394], [14.47, 8.836, 3.87]], "Si": [[5.426, 15.023, 10.829], [7.196, 13.28, 13.374], [7.773, 11.161, 14.194], [13.572, 6.637, 7.803], [9.749, 4.898, 0.294], [2.391, 5.821, 14.492], [11.393, 0.064, 4.721], [8.121, 8.216, 5.437], [5.09, 9.873, 6.823], [3.197, 3.974, 2.96], [1.741, 11.611, 1.955], [13.693, 0.752, 12.329], [4.668, 1.092, 4.798], [7.681, 15.227, 10.147]], "Te": [[6.956, 10.467, 5.285], [5.373, 1.518, 12.635], [5.206, 12.777, 11.888], [2.797, 4.1, 5.442], [14.684, 2.793, 13.44], [12.137, 4.672, 8.262], [13.655, 6.465, 5.265], [2.292, 1.392, 5.754], [10.178, 3.685, 13.323], [9.853, 11.664, 0.28], [3.203, 3.424, 14.822], [10.984, 1.129, 6.985], [13.871, 10.92, 12.177], [13.052, 6.716, 12.744], [12.841, 13.081, 2.213], [3.448, 7.985, 6.451], [0.542, 2.602, 8.573], [7.133, 6.401, 6.791], [6.389, 5.217, 12.781], [2.75, 9.708, 3.289], [8.222, 2.441, 9.673], [7.867, 13.686, 8.104], [6.354, 2.289, 6.22], [9.748, 4.595, 5.348], [4.488, 6.1, 2.648], [13.301, 9.489, 0.405], [8.155, 7.477, 2.979], [7.971, 9.589, 12.269], [13.677, 3.053, 4.74], [13.908, 0.333, 4.278], [11.939, 9.658, 2.916], [12.04, 1.71, 10.682], [10.543, 12.933, 5.051], [9.432, 6.812, 10.238], [0.307, 14.747, 11.096], [1.79, 5.771, 12.049], [3.715, 0.162, 9.072], [12.375, 12.731, 8.858], [9.116, 14.257, 11.985], [6.839, 14.757, 0.167], [4.581, 1.897, 2.426], [0.656, 6.423, 8.725], [4.218, 4.062, 9.286], [0.726, 13.881, 7.399], [3.701, 11.965, 7.076], [1.58, 13.444, 3.688], [10.103, 1.142, 2.844], [12.831, 8.871, 8.942], [0.398, 5.906, 0.756], [5.764, 9.624, 9.214], [10.844, 10.406, 12.186], [7.859, 3.638, 1.319], [12.545, 14.355, 13.875], [5.66, 14.044, 4.502], [11.978, 4.8, 1.523], [6.111, 10.649, 0.821], [1.521, 10.588, 9.473], [10.504, 8.776, 6.031], [15.096, 10.173, 6.381], [9.207, 7.28, 14.716], [2.906, 11.965, 14.997], [0.252, 12.928, 14.122], [0.962, 0.051, 0.656], [3.808, 9.16, 12.698], [4.162, 7.597, 15.055]]}}, "run_times": ["melt and quench on a learned NEP in LAMMPS, and an anneal on PET-MAD-S 1.6, 6 runs (98 to 102 atoms): 632 to 707 s each on 4 vCPUs (Intel Xeon).", "r²SCAN+rVV10 relaxation in VASP, 6 runs (98 to 102 atoms): 460 to 1,828 s each on 16 vCPUs (AMD EPYC, Intel Xeon).", "r²SCAN response to a field in VASP, with no result: 81 s on 16 vCPUs (Intel Xeon).", "r²SCAN+rVV10 elastic constants in VASP, 6 runs (98 to 102 atoms): 1,079 to 1,753 s each on 16 vCPUs (AMD EPYC, Intel Xeon).", "HSE06 levels in VASP, 4 runs (98 to 102 atoms): 201 to 424 s each on 16 vCPUs (AMD EPYC, Intel Xeon).", "r²SCAN optical spectrum in VASP, 4 runs (98 to 102 atoms): 471 to 781 s each on 16 vCPUs (AMD EPYC, Intel Xeon).", "r²SCAN response to a field in VASP, 3 runs (98 to 102 atoms): 2,930 to 3,019 s each on 16 vCPUs (AMD EPYC).", "r²SCAN+rVV10 force constants in VASP, 3 runs (98 to 102 atoms): 576 to 767 s each on 16 vCPUs (AMD EPYC)."]}